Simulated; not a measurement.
{"material": "amorphous Pr₂Si₂O₇ on GaP", "family": "amorphous insulators on silicon, germanium and other cubic channels", "design": {"channel": "GaP", "host": "Pr", "guest": "Si", "share": 0.5, "nitrogen": 0}, "what": "one cell of amorphous Pr₂Si₂O₇", "formula": "Pr18O63Si18", "method": "Quenched from the melt with the learned potential PET-MAD, which also gave the vibrations, and relaxed with its cell in r²SCAN (our DFT code). The gap with vibrations is from one snapshot, so its difference from the gap at rest is noisy. A gap is at Γ. It passes over one filled level for every 20 anions, and up to as many empty ones that are spread over fewer than ten atoms. The optical permittivity is from r²SCAN in VASP.", "check_against_measurements": {"summary": "This method failed its check, against internal photoemission from one group on 12 channels and photoemission from seven groups on silicon. Between channels, a change in the insulator's conduction edge over the channel's valence edge was 0.68 eV off (root mean square), where 0.5 was allowed and predicting no change gives 0.70. A change of insulator was 0.69 eV off for electrons, against 0.64, and 0.87 for holes, against 0.92. Without silica, both were about twice as far off as predicting no change. Against internal photoemission, the conduction edges of insulators other than silica lay 0.5 eV too low on silicon, on average, and 0.5 eV too high on germanium. Barriers for holes were 0.7 eV too high on average, and Al₂O₃'s and HfO₂'s on silicon 0.9 to 2.3 eV too high. Nine of the alloy channels weren't compared, SiGe among them. The channel's gap, which the barrier for electrons subtracts, is unchecked, as are the density, the permittivity and the bonds.", "properties": {}}, "known_limit": "Where our DFT code holds a lanthanide's 4f shell in the core, it uses pslibrary's PAW files with an added f projector. That projector was set by agreement with VASP, so a repeat in VASP isn't wholly independent.", "caveats": ["The learned potential treated Pr as La. DFT has Pr with its 4f shell in the core, so the edges leave out any 4f levels.", "By our own rule, a cell is partly crystallised if its cations' strongest Bragg peak is over half a perfect crystal's. Glassy ones have 0.15 to 0.4 of it, and some lie between.", "The hybrid's gaps of these glasses can miss those of real films by about 2 eV either way. Silica's is 9.9 eV against a measured 8.9 (Afanas'ev and Stesmans, 2000)."], "quench_ps": 13.8, "partly_crystallised": false, "density_g_cm3": 4.667, "optical_permittivity_zz": 3.15, "gap_ev": {"r2scan": 4.586, "hse06": 5.612, "dielectric_dependent_pbe0": 6.973, "dielectric_dependent_pbe0_with_vibrations": 6.699}, "cations": {"Pr": {"anions_around": 7.056, "median_bond_angstrom": 2.505}, "Si": {"anions_around": 4.0, "median_bond_angstrom": 1.63}}, "largest_force_left_ev_angstrom": 0.041, "structure_from_learned_potential": {"lattice_angstrom": [[11.381, 0.0, 0.0], [0.0, 11.381, 0.0], [0.0, 0.0, 11.381]], "sites_fractional": [["O", 0.1641, 0.2031, 0.0878], ["Si", 0.7863, 0.7725, 0.0974], ["O", 0.6211, 0.9897, 0.9058], ["O", 0.244, 0.3916, 0.3144], ["Si", 0.7135, 0.6384, 0.4507], ["Si", 0.9424, 0.0158, 0.6584], ["O", 0.3998, 0.9518, 0.8673], ["Si", 0.8057, 0.2903, 0.0257], ["O", 0.7491, 0.2379, 0.9033], ["O", 0.6245, 0.2897, 0.5861], ["Pr", 0.5296, 0.8151, 0.9842], ["O", 0.2718, 0.6482, 0.6511], ["O", 0.4477, 0.0343, 0.5387], ["O", 0.6842, 0.0509, 0.1504], ["O", 0.0044, 0.1382, 0.3769], ["Pr", 0.2342, 0.3406, 0.942], ["Pr", 0.5487, 0.1795, 0.0144], ["Pr", 0.0192, 0.671, 0.4542], ["O", 0.8898, 0.3526, 0.519], ["Pr", 0.4958, 0.6251, 0.6667], ["O", 0.2581, 0.1638, 0.4571], ["O", 0.5147, 0.1408, 0.7745], ["Si", 0.5092, 0.5239, 0.9254], ["Pr", 0.4384, 0.7517, 0.3257], ["O", 0.3195, 0.5859, 0.4388], ["O", 0.6937, 0.3099, 0.1136], ["O", 0.4292, 0.6396, 0.8831], ["O", 0.7058, 0.3779, 0.375], ["O", 0.4578, 0.2613, 0.1681], ["Si", 0.267, 0.5307, 0.5645], ["Si", 0.6605, 0.9465, 0.2408], ["O", 0.0436, 0.6513, 0.6905], ["Pr", 0.7873, 0.3128, 0.7026], ["O", 0.3705, 0.574, 0.2261], ["O", 0.0455, 0.0597, 0.943], ["O", 0.7437, 0.7798, 0.9613], ["O", 0.0862, 0.765, 0.1115], ["O", 0.444, 0.0175, 0.1081], ["O", 0.0517, 0.003, 0.1764], ["Si", 0.2632, 0.5293, 0.3099], ["Si", 0.0239, 0.546, 0.7942], ["Pr", 0.0065, 0.5247, 0.1393], ["Pr", 0.1954, 0.0154, 0.8051], ["O", 0.362, 0.8027, 0.1082], ["O", 0.5863, 0.5714, 0.0368], ["O", 0.8968, 0.9547, 0.5321], ["Si", 0.5282, 0.9225, 0.5661], ["O", 0.7763, 0.9508, 0.3308], ["Pr", 0.4258, 0.1267, 0.3229], ["Si", 0.1598, 0.737, 0.6793], ["O", 0.6654, 0.9419, 0.5315], ["O", 0.8315, 0.6438, 0.1267], ["O", 0.1816, 0.5056, 0.0548], ["O", 0.9291, 0.3835, 0.2957], ["O", 0.651, 0.1597, 0.3828], ["O", 0.1919, 0.8016, 0.7986], ["O", 0.3693, 0.4512, 0.6212], ["Si", 0.7819, 0.904, 0.4666], ["Pr", 0.2161, 0.6839, 0.9782], ["O", 0.4788, 0.7946, 0.5244], ["O", 0.0115, 0.8322, 0.3222], ["O", 0.2256, 0.9806, 0.0405], ["Pr", 0.3984, 0.2332, 0.6277], ["O", 0.8592, 0.1228, 0.7044], ["O", 0.603, 0.5103, 0.8147], ["O", 0.8328, 0.5592, 0.412], ["O", 0.1366, 0.4896, 0.5356], ["Pr", 0.5364, 0.4341, 0.2134], ["Si", 0.1148, 0.0748, 0.0667], ["O", 0.877, 0.4116, 0.0096], ["O", 0.1362, 0.5975, 0.3009], ["O", 0.1411, 0.4703, 0.8095], ["O", 0.6113, 0.6352, 0.3536], ["O", 0.0761, 0.0557, 0.6283], ["Si", 0.8422, 0.4153, 0.4033], ["O", 0.8838, 0.8746, 0.1183], ["Pr", 0.8403, 0.0248, 0.9138], ["O", 0.6672, 0.8172, 0.1698], ["Si", 0.3278, 0.9413, 0.1336], ["O", 0.7932, 0.7612, 0.4604], ["O", 0.5416, 0.9334, 0.3136], ["O", 0.1369, 0.8089, 0.5585], ["O", 0.4402, 0.4036, 0.9537], ["O", 0.4868, 0.3179, 0.4068], ["Si", 0.6181, 0.2815, 0.4453], ["Pr", 0.1065, 0.3012, 0.4344], ["Si", 0.5171, 0.0046, 0.806], ["Pr", 0.1306, 0.9943, 0.4273], ["O", 0.5453, 0.9015, 0.7088], ["Pr", 0.7853, 0.5738, 0.9166], ["O", 0.291, 0.9503, 0.2719], ["O", 0.6711, 0.5989, 0.5783], ["O", 0.8868, 0.184, 0.0742], ["O", 0.9976, 0.6171, 0.9173], ["O", 0.9, 0.4823, 0.7598], ["Pr", 0.8365, 0.163, 0.2708], ["O", 0.9395, 0.9245, 0.7661], ["Si", 0.0145, 0.8619, 0.1831], ["O", 0.2686, 0.2031, 0.7837]]}, "structure_after_r2scan": {"lattice_angstrom": [[11.236, -0.101, -0.219], [-0.101, 11.21, 0.249], [-0.219, 0.249, 11.451]], "sites_fractional": [["O", 0.1609, 0.2355, 0.0678], ["Si", 0.7907, 0.7829, 0.0999], ["O", 0.618, 0.9866, 0.9127], ["O", 0.2146, 0.3792, 0.3169], ["Si", 0.7133, 0.6375, 0.4636], ["Si", 0.9428, 0.0254, 0.6548], ["O", 0.3919, 0.9497, 0.8632], ["Si", 0.8162, 0.2935, 0.0381], ["O", 0.7673, 0.2195, 0.924], ["O", 0.6175, 0.3, 0.5921], ["Pr", 0.5208, 0.8097, 0.9924], ["O", 0.2659, 0.6457, 0.6403], ["O", 0.4554, 0.0333, 0.5397], ["O", 0.682, 0.0642, 0.1619], ["O", 0.0026, 0.143, 0.3759], ["Pr", 0.2478, 0.3532, 0.9033], ["Pr", 0.5553, 0.1746, 0.0197], ["Pr", 0.0198, 0.662, 0.416], ["O", 0.8804, 0.3298, 0.5427], ["Pr", 0.4885, 0.6264, 0.6764], ["O", 0.262, 0.1561, 0.4604], ["O", 0.5194, 0.1422, 0.7753], ["Si", 0.5162, 0.5281, 0.933], ["Pr", 0.4367, 0.739, 0.3298], ["O", 0.3143, 0.5755, 0.436], ["O", 0.6982, 0.3151, 0.1135], ["O", 0.4244, 0.6361, 0.8836], ["O", 0.7094, 0.3705, 0.3783], ["O", 0.4612, 0.2497, 0.1713], ["Si", 0.2583, 0.5258, 0.5626], ["Si", 0.6578, 0.9463, 0.2419], ["O", 0.0328, 0.652, 0.659], ["Pr", 0.7771, 0.3094, 0.7213], ["O", 0.375, 0.5534, 0.2332], ["O", 0.0372, 0.0787, 0.9422], ["O", 0.7472, 0.7921, 0.9616], ["O", 0.0904, 0.815, 0.0753], ["O", 0.458, 0.9982, 0.1029], ["O", 0.0638, 0.027, 0.1745], ["Si", 0.2589, 0.5165, 0.3088], ["Si", 0.0114, 0.5508, 0.7695], ["Pr", 0.0598, 0.3932, 0.1565], ["Pr", 0.1823, 0.011, 0.81], ["O", 0.3465, 0.7993, 0.106], ["O", 0.5838, 0.5811, 0.0484], ["O", 0.8979, 0.9602, 0.5332], ["Si", 0.5284, 0.9152, 0.5721], ["O", 0.7753, 0.9549, 0.336], ["Pr", 0.4298, 0.1189, 0.3292], ["Si", 0.1537, 0.7379, 0.6574], ["O", 0.668, 0.9232, 0.5407], ["O", 0.8447, 0.6572, 0.133], ["O", 0.1836, 0.491, 0.0327], ["O", 0.9387, 0.3878, 0.3314], ["O", 0.6404, 0.1556, 0.4041], ["O", 0.1892, 0.8005, 0.7763], ["O", 0.3573, 0.4424, 0.6294], ["Si", 0.7828, 0.9003, 0.4706], ["Pr", 0.1915, 0.6837, 0.9744], ["O", 0.4678, 0.7904, 0.5294], ["O", 0.023, 0.8381, 0.3014], ["O", 0.2371, 0.0183, 0.0367], ["Pr", 0.4003, 0.2255, 0.6201], ["O", 0.8467, 0.1153, 0.7058], ["O", 0.6142, 0.5232, 0.83], ["O", 0.8314, 0.5514, 0.445], ["O", 0.1262, 0.4871, 0.5232], ["Pr", 0.5414, 0.4296, 0.2112], ["Si", 0.117, 0.099, 0.0599], ["O", 0.8871, 0.4166, 0.0092], ["O", 0.1402, 0.5932, 0.2727], ["O", 0.1238, 0.4641, 0.781], ["O", 0.6133, 0.6322, 0.359], ["O", 0.0715, 0.0829, 0.6209], ["Si", 0.844, 0.4095, 0.4284], ["O", 0.881, 0.8997, 0.1129], ["Pr", 0.8387, 0.0046, 0.9028], ["O", 0.6686, 0.8232, 0.1669], ["Si", 0.3279, 0.942, 0.1289], ["O", 0.8017, 0.7586, 0.4578], ["O", 0.5425, 0.9243, 0.3173], ["O", 0.1356, 0.8098, 0.5323], ["O", 0.4535, 0.3984, 0.9559], ["O", 0.4812, 0.3204, 0.406], ["Si", 0.6125, 0.2834, 0.4536], ["Pr", 0.0967, 0.2793, 0.4844], ["Si", 0.5139, 0.0022, 0.8086], ["Pr", 0.1316, 0.9928, 0.4136], ["O", 0.5434, 0.8972, 0.7163], ["Pr", 0.8036, 0.5872, 0.9303], ["O", 0.2927, 0.9535, 0.2655], ["O", 0.6628, 0.6091, 0.589], ["O", 0.9123, 0.2181, 0.1184], ["O", 0.0024, 0.6327, 0.8836], ["O", 0.881, 0.4875, 0.7556], ["Pr", 0.82, 0.1731, 0.2916], ["O", 0.9629, 0.9305, 0.7641], ["Si", 0.0202, 0.8848, 0.1665], ["O", 0.2642, 0.1989, 0.7678]]}, "run_times": ["r²SCAN and HSE06 on the channel's crystal in our DFT code (8 atoms): 15 s on 16 vCPUs (AMD EPYC).", "melt, quench and vibrations of the glass with PET-MAD, 6 runs (99 atoms): 2,233 to 3,428 s each on 4 vCPUs (AMD EPYC).", "r²SCAN relaxation of the glass in our DFT code, 6 runs (99 atoms): 174 to 683 s each on 16 vCPUs (AMD EPYC, Intel Xeon).", "levels of the glass in our DFT code, once with HSE06 and twice with dielectric-dependent PBE0, 6 runs (99 atoms): 172 to 386 s each on 16 vCPUs (AMD EPYC, Intel Xeon).", "melt and quench of the insulator on the channel with PET-MAD, 10 runs (221 atoms): 524 to 1,483 s each on 16 vCPUs (AMD EPYC, Intel Xeon).", "r²SCAN relaxation of the stack in our DFT code, 10 runs (221 atoms): 180 to 525 s each on 16 vCPUs (AMD EPYC, Intel Xeon)."]}